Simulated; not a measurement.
{"material": "Ba on BAs(110)", "family": "semiconductors under one contact", "design": {"semiconductor": "BAs", "face": "(110)", "contact": "Ba"}, "name": "Ba on BAs(110)", "semiconductor": "BAs", "semiconductor_face": "(110)", "contact": "Ba", "contact_structure": "bcc", "contact_space_group": "Im-3m", "spin": "none, so any magnetic order is left out", "terminating_element": null, "segregated_element": null, "method": "Periodic cells of alternating semiconductor and contact, each with two interfaces and its own orientation of the contact, which takes the strain. The learned potential PET-MAD chose each cell's endings and arrangement. Our DFT code then relaxed all but the semiconductor's middle in r²SCAN (PAW, 480 eV). A barrier joins r²SCAN's Fermi level to the bulk's HSE06 band edges through the electrostatic potential in that middle, with spin–orbit coupling in the valence edge. It and the interface energy are means of the cell's two interfaces. The interface energy is against the bulk semiconductor and the strained contact, whose strain energy is the learned potential's, at the chemical potentials given, which are in the middle of any range that is left free, and against the pure element for any added atoms. That with no reservoir has each cell at the potentials that favour it least, of those that the two crystals allow. A relaxation has settled once its forces are under 0.12 eV/Å and the next step promises under 0.03 eV, or once they are under 0.35 eV/Å and two steps have gained under 0.03 eV.", "check_against_measurements": {"summary": "The calculated electron barriers were compared with 84 published values, for cleanly laid metals and a few silicides on 16 semiconductors, and their difference between two semiconductors under one contact was 0.42 eV off (root mean square), or 0.38 eV without two partly finished cases. Diamond, SiC, GaN and ZnO were then set aside, as their barriers had been 0.6 to 1.2 eV off in separate checks of changing the contact, and on the other eleven it was 0.30 eV off, against 0.58 eV for predicting none, with barriers that were 0.16 eV too low on average, and nearly 0.4 eV on ZnS, ZnTe and CdTe. The difference between two contacts on one III–V crystal was worse than predicting none, and so was that between two nitrides or other such compounds on Si or Ge. On Ge, counting a later comparison, six of the seven contacts that were calculated under 0.35 eV measure 0.49 to 0.60. The ordered alloys, InAs, GaSb, AlSb, AlP, BP, BAs, BeTe, CdSe, the polar faces of CdS, compound contacts on any of these but Si and Ge, hole barriers, interface energies and the effect of changing the face are unchecked.", "properties": {"electron barrier": {"bar": "missed, with an error in a change of 0.42 eV, against a bar of 0.40 and 1.50 for predicting no change, once two partly finished cases are counted", "least_change_taken_as_resolved": "0.45 eV"}}, "failed": {"a barrier's change between two contacts on one III–V crystal": "an error in a change of 0.22 eV, against a bar of 0.40 and 0.17 for predicting no change", "a barrier's change between two nitrides or other such compounds on Si or Ge": "an error in a change of 0.36 eV, against a bar of 0.40 and 0.26 for predicting no change"}}, "notes": ["arsenic's chemical potential is against its layers as r²SCAN relaxed them, which lie much further apart than in grey arsenic", "every interface is clean and at 0 K; the search lets the outer 3 to 4 Å of each crystal mix, which for a reactive metal can take up most or all of the contact, as that may be only 11 Å thick", "the search is short and can miss the lowest arrangement, and the barriers have no image lowering or band bending", "the k-mesh is shifted to leave out the zone's centre, so states at a band's very edge aren't sampled; a negative barrier means that the Fermi level lies in the band, and its size is rough", "VASP supplied the band edges' small steps from the k-mesh to the true extrema, and the spin–orbit shift"], "caution": "Some of these results are doubtful; see the notes after them.", "electron_barrier_eV": 1.42, "hole_barrier_eV": 0.34, "hse06_band_gap_eV": 1.76, "interface_energy_J_per_m2": -1.11, "interface_energy_with_no_reservoir_J_per_m2": -1.04, "values_are": "means over the cells", "cells_without_a_result": 0, "barrier_standard_error_eV": 0.21, "barrier_standard_error_is": "from the difference between a cell's two interfaces", "chemical_potentials_against_the_elements_eV": {"B": -0.1, "As": -0.1, "Ba": 0.0}, "cells": [{"contact_face": "(110)", "contact_strains_percent": [-5.5, -5.5], "area_angstrom2": 64.8, "formula": "As54B48Ba19", "electron_barrier_eV": 1.42, "hole_barrier_eV": 0.34, "interface_energy_J_per_m2": -1.11, "rough_electron_barriers_at_the_semiconductors_upper_and_lower_faces_from_the_field_in_its_middle_eV": [1.21, 1.63], "k_mesh": [4, 4, 1], "largest_force_eV_per_angstrom": 0.075, "relaxation_settled": true, "thickest_mixed_layer_angstrom": 3.0, "contact_atoms": 19, "contact_atoms_over_3.6_angstrom_from_the_semiconductors": 4, "structure_from_the_learned_potential": {"lattice_angstrom": [[6.769, 4.786, 0.0], [-6.769, 4.786, 0.0], [-2.004, 0.319, 39.225]], "species": ["As", "As", "Ba", "Ba", "Ba", "Ba", "As", "As", "As", "B", "As", "B", "As", "B", "B", "B", "As", "As", "B", "As", "As", "B", "As", "As", "B", "B", "B", "As", "B", "As", "B", "As", "B", "As", "B", "As", "B", "As", "B", "As", "B", "As", "B", "As", "B", "As", "B", "As", "B", "As", "B", "As", "B", "As", "B", "As", "B", "As", "B", "As", "B", "As", "B", "As", "B", "As", "B", "As", "B", "As", "B", "As", "B", "As", "B", "As", "B", "As", "B", "As", "B", "As", "B", "B", "As", "As", "As", "B", "B", "As", "As", "B", "As", "B", "B", "As", "B", "As", "B", "B", "As", "B", "As", "As", "Ba", "Ba", "Ba", "As", "As", "Ba", "Ba", "Ba", "Ba", "Ba", "Ba", "Ba", "Ba", "Ba", "Ba", "Ba", "Ba"], "cartesian_positions_angstrom": [[1.24, 2.484, -14.533], [4.808, 4.899, -13.78], [-1.616, 3.286, -12.755], [2.528, 5.932, -11.477], [-1.541, 7.132, -11.443], [0.685, 0.908, -11.456], [-3.699, 3.982, -10.301], [0.211, 4.009, -10.297], [2.497, 3.182, -9.838], [1.083, 8.07, -9.69], [5.096, 5.768, -8.826], [0.204, 9.284, -8.637], [-1.706, 6.087, -8.472], [3.228, 4.74, -8.502], [-3.332, 4.852, -8.435], [-0.032, 4.895, -8.435], [1.569, 6.192, -8.42], [-4.996, 6.023, -8.304], [-1.677, 2.294, -6.935], [-0.026, 3.582, -6.822], [-3.354, 3.555, -6.812], [-1.7, 7.218, -6.766], [3.357, 3.634, -6.732], [0.03, 8.397, -6.751], [1.676, 2.432, -6.677], [1.704, 7.205, -6.677], [-3.356, 4.77, -5.096], [1.688, 5.972, -5.052], [-0.006, 0.018, -5.069], [-1.691, 6.007, -5.078], [-0.023, 4.773, -5.094], [-1.69, 1.206, -5.124], [3.388, 4.807, -5.054], [-5.072, 5.972, -5.05], [-1.692, 7.18, -3.384], [-3.384, 3.59, -3.384], [1.692, 2.393, -3.384], [0.0, 8.376, -3.384], [1.692, 7.18, -3.384], [0.0, 3.59, -3.384], [-1.692, 2.393, -3.384], [3.384, 3.59, -3.384], [-6.769, 4.786, -1.692], [-1.692, 5.983, -1.692], [3.384, 4.786, -1.692], [-5.077, 5.983, -1.692], [-3.384, 4.786, -1.692], [1.692, 5.983, -1.692], [0.0, 4.786, -1.692], [-1.692, 1.197, -1.692], [1.692, 2.393, 0.0], [0.0, 8.376, 0.0], [-1.692, 2.393, 0.0], [3.384, 3.59, 0.0], [-1.692, 7.18, 0.0], [-3.384, 3.59, 0.0], [1.692, 7.18, 0.0], [0.0, 3.59, 0.0], [3.384, 4.786, 1.692], [-5.077, 5.983, 1.692], [0.0, 4.786, 1.692], [-1.692, 1.197, 1.692], [-6.769, 4.786, 1.692], [-1.692, 5.983, 1.692], [-3.384, 4.786, 1.692], [1.692, 5.983, 1.692], [-1.692, 2.393, 3.384], [3.384, 3.59, 3.384], [1.692, 7.18, 3.384], [0.0, 3.59, 3.384], [1.692, 2.393, 3.384], [0.0, 8.376, 3.384], [-1.692, 7.18, 3.384], [-3.384, 3.59, 3.384], [0.006, 4.789, 5.081], [-1.692, 1.186, 5.052], [-3.385, 4.795, 5.073], [1.689, 6.001, 5.095], [3.371, 4.787, 5.077], [-5.08, 5.977, 5.071], [-0.001, -0.002, 5.076], [-1.69, 5.982, 5.08], [-1.7, 2.397, 6.71], [-1.7, 7.205, 6.748], [3.376, 3.578, 6.758], [-3.379, 3.594, 6.754], [-0.017, 8.392, 6.78], [1.691, 7.196, 6.807], [1.704, 2.359, 6.776], [0.006, 3.59, 6.79], [4.996, 5.976, 8.37], [3.3, 4.797, 8.42], [-1.664, 6.055, 8.488], [6.726, 4.785, 8.508], [0.059, 4.889, 8.506], [1.716, 6.088, 8.546], [-3.186, 4.677, 8.516], [-5.08, 5.906, 8.536], [-0.05, 3.546, 9.514], [1.341, 2.696, 9.796], [-2.096, 3.162, 9.929], [-1.842, 7.482, 9.941], [3.145, 3.68, 10.26], [-0.146, 8.509, 10.324], [0.581, 5.504, 11.622], [-4.316, 5.419, 11.765], [5.101, 5.654, 12.316], [0.7, 2.665, 13.808], [-0.527, 7.585, 14.252], [-0.62, 4.782, 15.819], [3.28, 2.858, 15.651], [2.335, 7.44, 15.732], [6.481, 5.416, 16.122], [-0.302, 2.658, 20.134], [-3.657, 5.105, 19.4], [2.974, 5.046, 19.46], [-0.334, 7.528, 19.728], [5.68, 4.639, 23.912], [3.313, 7.459, 22.954], [2.257, 2.497, 23.621], [-0.032, 5.535, 23.643]]}, "structure_relaxed_in_r2scan": {"lattice_angstrom": [[6.769, 4.786, 0.0], [-6.769, 4.786, 0.0], [-2.02, 0.274, 39.292]], "species": ["As", "As", "Ba", "Ba", "Ba", "Ba", "As", "As", "As", "B", "As", "B", "As", "B", "B", "B", "As", "As", "B", "As", "As", "B", "As", "As", "B", "B", "B", "As", "B", "As", "B", "As", "B", "As", "B", "As", "B", "As", "B", "As", "B", "As", "B", "As", "B", "As", "B", "As", "B", "As", "B", "As", "B", "As", "B", "As", "B", "As", "B", "As", "B", "As", "B", "As", "B", "As", "B", "As", "B", "As", "B", "As", "B", "As", "B", "As", "B", "As", "B", "As", "B", "As", "B", "B", "As", "As", "As", "B", "B", "As", "As", "B", "As", "B", "B", "As", "B", "As", "B", "B", "As", "B", "As", "As", "Ba", "Ba", "Ba", "As", "As", "Ba", "Ba", "Ba", "Ba", "Ba", "Ba", "Ba", "Ba", "Ba", "Ba", "Ba", "Ba"], "cartesian_positions_angstrom": [[1.288, 2.554, -14.394], [4.827, 4.985, -13.833], [-1.583, 3.339, -12.761], [2.553, 5.854, -11.495], [-1.541, 7.133, -11.415], [0.661, 0.91, -11.437], [-3.709, 3.911, -10.263], [0.186, 3.987, -10.28], [2.509, 3.177, -9.849], [1.115, 8.087, -9.623], [5.096, 5.753, -8.8], [0.205, 9.282, -8.632], [-1.717, 6.073, -8.47], [3.22, 4.731, -8.516], [-3.347, 4.856, -8.428], [-0.039, 4.877, -8.429], [1.558, 6.162, -8.414], [-5.005, 6.015, -8.298], [-1.68, 2.285, -6.919], [-0.034, 3.576, -6.806], [-3.354, 3.551, -6.807], [-1.704, 7.222, -6.76], [3.349, 3.629, -6.729], [0.022, 8.386, -6.738], [1.672, 2.433, -6.674], [1.701, 7.206, -6.681], [-3.359, 4.771, -5.092], [1.686, 5.969, -5.054], [-0.004, 0.017, -5.072], [-1.695, 6.001, -5.079], [-0.025, 4.778, -5.089], [-1.692, 1.199, -5.113], [3.384, 4.806, -5.057], [-5.072, 5.967, -5.049], [-1.692, 7.18, -3.384], [-3.384, 3.59, -3.384], [1.692, 2.393, -3.384], [0.0, 8.376, -3.384], [1.692, 7.18, -3.384], [0.0, 3.59, -3.384], [-1.692, 2.393, -3.384], [3.384, 3.59, -3.384], [-6.769, 4.786, -1.692], [-1.692, 5.983, -1.692], [3.384, 4.786, -1.692], [-5.077, 5.983, -1.692], [-3.384, 4.786, -1.692], [1.692, 5.983, -1.692], [0.0, 4.786, -1.692], [-1.692, 1.197, -1.692], [1.692, 2.393, 0.0], [0.0, 8.376, 0.0], [-1.692, 2.393, 0.0], [3.384, 3.59, 0.0], [-1.692, 7.18, 0.0], [-3.384, 3.59, 0.0], [1.692, 7.18, 0.0], [0.0, 3.59, 0.0], [3.384, 4.786, 1.692], [-5.077, 5.983, 1.692], [0.0, 4.786, 1.692], [-1.692, 1.197, 1.692], [-6.769, 4.786, 1.692], [-1.692, 5.983, 1.692], [-3.384, 4.786, 1.692], [1.692, 5.983, 1.692], [-1.692, 2.393, 3.384], [3.384, 3.59, 3.384], [1.692, 7.18, 3.384], [0.0, 3.59, 3.384], [1.692, 2.393, 3.384], [0.0, 8.376, 3.384], [-1.692, 7.18, 3.384], [-3.384, 3.59, 3.384], [0.009, 4.786, 5.084], [-1.693, 1.181, 5.052], [-3.381, 4.794, 5.074], [1.689, 6.0, 5.092], [3.372, 4.79, 5.071], [-5.077, 5.976, 5.068], [0.002, -0.002, 5.074], [-1.686, 5.979, 5.072], [-1.702, 2.393, 6.711], [-1.693, 7.206, 6.728], [3.378, 3.576, 6.759], [-3.372, 3.598, 6.76], [-0.008, 8.388, 6.778], [1.698, 7.191, 6.802], [1.712, 2.355, 6.775], [0.01, 3.571, 6.792], [5.013, 5.974, 8.38], [3.319, 4.792, 8.414], [-1.669, 6.066, 8.461], [6.74, 4.775, 8.5], [0.043, 4.877, 8.512], [1.716, 6.071, 8.545], [-3.184, 4.676, 8.528], [-5.077, 5.908, 8.522], [-0.082, 3.529, 9.513], [1.329, 2.674, 9.833], [-2.152, 3.195, 9.914], [-1.859, 7.501, 9.934], [3.14, 3.672, 10.262], [-0.162, 8.551, 10.33], [0.559, 5.49, 11.583], [-4.415, 5.386, 11.78], [5.07, 5.62, 12.325], [0.675, 2.699, 13.815], [-0.432, 7.626, 14.225], [-0.602, 4.812, 15.798], [3.333, 2.864, 15.56], [2.364, 7.426, 15.747], [6.552, 5.445, 16.113], [-0.311, 2.659, 20.078], [-3.687, 5.088, 19.512], [2.981, 5.052, 19.493], [-0.352, 7.488, 19.763], [5.709, 4.701, 23.933], [3.361, 7.426, 23.029], [2.224, 2.577, 23.678], [-0.103, 5.55, 23.726]]}}], "notes_on_the_results": {"notes": ["in cell 1 the two interfaces together are rich in the semiconductor's anions, as the search could choose among a face's endings and add atoms; a real contact with fewer to draw on could have another barrier", "at hole barriers under 0.23 eV the Fermi level is inside r²SCAN's own valence band, whose holes may hold the barrier up", "in its cell the two crystals have mixed, so the interface isn't abrupt: the barrier there is that of the mixed layer found, and not of the contact's own crystal and face, and the interface energy includes the heat of that reaction, as far as this thin cell and short search let it go", "the search could add or remove atoms at the chemical potentials given, as if from a reservoir, and the interface energy includes what that gained; had the two crystals been their only source, with pure elements left over, the same cells would give −1.04 J/m², or less if those elements reacted in turn"]}, "run_times": ["structure search with the learned potential PET-MAD (121 atoms): 863 s on 16 vCPUs (AMD EPYC).", "r²SCAN relaxation in our DFT code (121 atoms): 105 s on 16 vCPUs (AMD EPYC).", "r²SCAN single point in our DFT code (121 atoms): 395 s on 16 vCPUs (AMD EPYC)."]}